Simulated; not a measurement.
{"formula": "AuPuI6", "space_group": "P-1", "property": "refractive index and optical absorption", "method": {"name": "r²SCAN+rVV10 by independent particles, moved to HSE06's gap, without excitons, local fields, phonons or spin–orbit coupling", "program": "dft", "known_error": "In our test on PbTe, whose gap spin–orbit coupling nearly closes, this method falsely made it a solar cell of 28% efficiency."}, "notes": ["Spin–orbit coupling, which is left out, splits a partly filled f shell, and may change the gap and this spectrum markedly.", "The onsets share the error of HSE06's gap. We have no test on such magnets, and in our tests on four magnetic dioxides of actinides HSE06 missed the measured gap by 0.3 eV on average.", "The remaining notes are on the crystal's structure and ground state.", "A partly filled 5f shell has several states in r²SCAN, and a calculation can end in one that is up to 0.1 eV per atom above the lowest, with another gap and another ranking of the magnetic orders.", "r²SCAN puts the filled 5f levels of plutonium too high and the empty ones too low, so the real gap may be much wider than r²SCAN's, as it was by 1.5 to 2 eV in our tests of three dioxides.", "The ground state's band edges weren't searched for again with spin–orbit coupling, so its gap with that may be too wide. The ground state's two gaps alone don't show whether spin–orbit coupling has inverted the bands.", "With spin–orbit coupling a gap in r²SCAN+rVV10 is usually too narrow, unless the bands are inverted, so it needn't be nearer the real one than the gap without.", "r²SCAN+rVV10 can choose the wrong magnetic order, or give one to a crystal that really has none."], "caution": "Some of these results are doubtful; see the notes after them.", "structure": {"cell": {"a": 5.13, "b": 8.922, "c": 7.27, "alpha": 86.83, "beta": 71.71, "gamma": 76.91}, "sites": [["Au", "1a", 0, 0, 0], ["Pu", "1c", 0, 0.5, 0], ["I", "2i", 0.0165, 0.818, 0.7195], ["I", "2i", 0.3555, 0.5104, 0.2785], ["I", "2i", 0.3113, 0.1707, 0.7581]], "relaxed_in": "r²SCAN+rVV10", "starting_structure": "a calculated one from the Alexandria database"}, "values": {"refractive_index_at_long_wavelengths": 2.7, "electronic_permittivity": 7.47, "refractive_index_at_589_nm": 3.14, "refractive_index_at_589_nm_by_polarisation": {"at 42° from a": 2.28, "nearly perpendicular to the ab plane": 3.11, "at 28° from b": 4.01}, "birefringence_at_long_wavelengths": 0.989, "birefringence_at_589_nm": 1.737, "abbe_number": null, "onset_of_direct_absorption_at_1_per_μm_eV": 1.28, "onset_above_band_gap_eV": 0.15, "onset_of_direct_absorption_at_10_per_μm_eV": 1.54, "direct_absorption_at_589_nm_per_μm": 18, "efficiency_of_an_ideal_solar_cell_0.5_μm_thick_by_direct_absorption_percent": 28.4}, "ground_state": {"method": "r²SCAN+rVV10", "program": "dft", "energy_above_hull_meV_per_atom": 35, "magnetic_order": "antiferromagnetic"}, "notes_on_the_results": {"notes": ["Spin–orbit coupling takes much of r²SCAN+rVV10's gap, so this spectrum, which lacks it, may be far from the real one.", "Every transition is moved up by 0.54 eV, which makes the least direct gap 1.15 eV, as in HSE06. That is also its band gap, to within 0.02 eV.", "The transition across r²SCAN+rVV10's least direct gap is forbidden or nearly so: its Kane energy 2|p|²/m is under 0.01 eV. The first transition at that point whose mean Kane energy is 1 eV or more lies 1.45 eV higher.", "Some polarisation reaches 1 per μm at 1.25 eV, and at 1.52 eV all of them do, a spread of 0.27 eV. The first polarisation lies at 33° from c and the last at 39° from a, 81° apart.", "Up to 8 eV, the mean ε₂, smoothed by 0.1 eV, has peaks of 7.0 at 2.3 eV and 5.7 at 6.9 eV.", "Light of 589 nm lies above the direct gap, so the index there is the real part of a complex one, which we haven't tested and which can change fast with the wavelength. The mean index doesn't rise from 656 nm to 486, where it is 2.98 and 2.53, so it has no Abbe number.", "The mean indices, the absorption, its onsets and the efficiency are from n and k averaged over the three principal polarisations, whose permittivities are the eigenvalues of the complex tensor. The electronic permittivity is the mean of those eigenvalues in the static limit, and so needn't be the mean index squared. At 589 nm the three polarisations have indices of 2.28, 3.13 and 4.00, and coefficients 4πk/λ of 5.1, 15 and 33 per μm. The principal polarisations aren't all linear here, so their indices differ from those of linear ones, which give the birefringence. The onsets that are given for single polarisations are for linear ones, which needn't be these. Where the polarisations differ much, a real film or powder can be far from their mean, depending on its grains' size and orientation.", "Sunlight (AM1.5G) offers 43.2 mA/cm² above the band gap of 1.13 eV, of which a film 500 nm thick on a mirror, with no reflection at its front, absorbs 36.9. With only the radiative loss of a perfect absorber with that gap, a film's efficiency would be 28.4%.", "In a magnet one shift for all transitions is crude, and those within an ion's own shell, which colour many such crystals, are missing. Local fields would lower the index and the absorption most for light polarised perpendicular to its layers. In our tests on four layered semiconductors, that index less the one within the layers was 0.2 to 0.6 too high, so a large birefringence may be half the real one, and a small one many times too small or of the wrong sign. With Pu, spin–orbit coupling could lower the edge by anything from almost nothing to about 1.2 eV, and no value from this spectrum is corrected for that. If p, d or f levels of Au, Pu and I form a band edge, spin–orbit coupling mixes them, which can brighten a weak or forbidden transition, though not one that parity forbids, and can shrink the spread between polarisations. r²SCAN+rVV10 misplaces the f levels of Pu, so the transitions from or to them are unreliable.", "The remaining notes are on the crystal's structure and ground state.", "The crystal's relaxation moved far from the starting structure.", "The ground state's moments on plutonium are the spins alone, without the orbital moments that spin–orbit coupling brings. The real moments on plutonium, and their order, may be quite different, or they may vanish."]}, "run_times": {"this_property": ["HSE06 single point with band energies, 2 runs (16 atoms, 12 k-points, bands at 6 k-points, spin-polarised): 30 to 53 min each on 32 vCPUs (Intel Xeon).", "PBEsol+U single point, 2 runs (16 atoms, 6 k-points, spin-polarised): 39 s to 7.5 min each on 4 vCPUs (Intel Xeon).", "PBEsol+U search for the lowest filling of the orbitals (16 atoms, 6 k-points, spin-polarised, light settings): 6.4 min on 4 vCPUs (Intel Xeon).", "r²SCAN+rVV10 single point with independent-particle optics, with its SCF unconverged, 2 runs (16 atoms, 72 k-points, spin-polarised): 5.0 min (1 k-point for the optics, 52 empty bands) and 11 min (127 empty bands) on 16 vCPUs.", "r²SCAN+rVV10 single point with independent-particle optics, 2 runs (16 atoms, 72 k-points, spin-polarised): 11 min (1 k-point for the optics, 52 empty bands) and 34 min (127 empty bands, k·p interpolation between the k-points) on 32 vCPUs (Intel Xeon).", "Together these used 73 vCPU-hours."]}}